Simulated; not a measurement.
{"formula": "ScSbTe3", "space_group": "Pnma", "property": "point defect", "of": {"defect": "Sb vacancy"}, "method": {"name": "r²SCAN+rVV10 supercell at one k-point, searched from several starting structures in PBEsol, corrected for its size, and set against HSE06's band edges", "program": "VASP 6.6.1, with our DFT code for the band edges and the permittivity, and pydefect 0.10.1 for the correction", "known_error": "This sort of defect wasn't checked systematically, but donors' levels deeper than 0.1 eV were 0.4 eV from measured ones on average, and anion vacancies' 0.6 eV; formation energies were 0.5 eV off for Schottky and Frenkel pairs, nearly all in halides, and a like calculation of neutral oxygen vacancies was 0.8 eV off."}, "notes": ["Charges from +1 to −3 were calculated, in a supercell of 60 atoms whose images lie 10.5 Å apart. There, at one mean-value k-point, away from Γ, VASP relaxed 32 defect structures with PBEsol, and then, with r²SCAN+rVV10, the best at each charge that the defect held. A relaxation stops, often at its first step in the second functional, once it is predicted to gain under 4 meV more in the first or 8 meV in the second, and that gain is counted. One that runs out of steps may have up to 50 meV left. The size correction (after Kumagai and Oba) uses a static permittivity of 19 to 35 by axis.", "At a charge of −1 or above, the vacancy's holes can bond the anions around it in many ways. So further starting structures brought those anions together, or moved one towards the empty site. The most promising new structures, if any, were also relaxed in r²SCAN+rVV10, and count where it finds them clearly lower. A still lower one isn't ruled out.", "The remaining notes are on the crystal's structure and ground state.", "Without spin–orbit coupling, a narrow gap in r²SCAN+rVV10 of a compound of Sb, Te, Hg or Tl can be too wide as well as too narrow.", "With spin–orbit coupling a gap in r²SCAN+rVV10 is usually too narrow, so it needn't be nearer the real one than the gap without."], "caution": "Some of these results are doubtful; see the notes after them.", "values": {"host_band_gap_eV": 1.15, "stable_charges": [1, -1, -3], "transition_levels": [{"charges": "+1/-1", "above_valence_band_eV": 0.23, "below_conduction_band_eV": 0.92}, {"charges": "-1/-3", "above_valence_band_eV": 0.54, "below_conduction_band_eV": 0.61}], "formation_energy_with_fermi_level_at_valence_band_top_eV": {"+1": 0.94, "-1": 1.41, "-3": 2.49}, "formation_energy_with_fermi_level_in_mid_gap_eV": 0.76, "growth_for_these_energies": {"favours_the_defect": "most", "chemical_potentials_from_elements_at_0_K_eV": {"Sb": -0.32}, "in_equilibrium_with": ["the phases into which the crystal would decompose, in its place", "elemental Te", "solid Sb₂Te₃ from the Materials Project"]}, "opposite_growth": {"chemical_potentials_from_elements_at_0_K_eV": {"Sb": -0.02}, "in_equilibrium_with": ["the phases into which the crystal would decompose, in its place", "solid Sb₂Te₃ from the Materials Project", "solid Sb₈Te₉"], "adds_to_formation_energy_eV": 0.3}}, "structure": {"cell": {"a": 10.54, "b": 4.187, "c": 14.708}, "sites": [["Sc", "4c", 0.1518, 0.25, 0.0357], ["Sb", "4c", 0.047, 0.25, 0.6447], ["Te", "4c", 0.1666, 0.25, 0.4688], ["Te", "4c", 0.2885, 0.25, 0.2102], ["Te", "4c", 0.4944, 0.25, 0.6212]], "relaxed_in": "r²SCAN+rVV10", "starting_structure": "a calculated one from the Alexandria database"}, "ground_state": {"method": "r²SCAN+rVV10", "program": "our DFT code", "energy_above_hull_meV_per_atom": 21, "magnetic_order": "none"}, "notes_on_the_results": {"notes": ["Aligned by the mean electrostatic potential, HSE06's valence-band top lies 0.16 eV below r²SCAN+rVV10's, and its conduction-band bottom 0.17 eV above r²SCAN+rVV10's, whose gap is 0.83 eV with the supercell's settings. These values leave out spin–orbit coupling, which narrows the ground state's gap by 0.16 eV. Unless it is said below, a deep level stays put while those edges move, so its depth changes by that edge's shift.", "The level (+1/−1) takes more than one electron at once (negative U), and there the charge 0 lies 0.22 eV higher by a hydrogen-like estimate. The level (−1/−3) takes more than one electron at once (negative U), and there the charge −2 lies 0.42 eV higher by a hydrogen-like estimate.", "At a charge of −3, its 6 nearest Te (at first 2.88 to 3.50 Å away) move by under 0.05 Å on average. At a charge of −1, one Te atom nearby moves 1.3 Å towards the site, and then has 1 Te at 2.81 Å, 1 Sb at 2.98 Å and 1 Sc at 3.01 Å. At a charge of +1, one Te atom nearby moves 2.4 Å, into the empty site, and then has 2 Te at 2.83 Å and 1 Sc at 3.32 Å.", "These energies put the crystal 21 meV per atom above its competing phases of other formulas, which is within the functional's error, so it is taken as level with them, which narrows the chemical potentials' range or fixes them.", "With the Fermi level less than 0.32 eV below the conduction-band bottom its energy is below zero, so it would form until it had pushed the Fermi level back.", "At a charge of +1 it has in effect become Te on Sb's site beside a vacancy of Te. No barrier to that change was calculated, so a plain vacancy may persist, with other levels. Only the nearest neighbours are listed, so longer bonds may be left out.", "The remaining notes are on the crystal's structure and ground state.", "The ground state's band edges weren't searched for again with spin–orbit coupling, so its gap with that may be too wide."]}, "run_times": {"this_property": ["Our DFT code, r²SCAN single point, 2 runs (20 atoms): 11 s (16 k-points) and 35 s (60 k-points) on 4 vCPUs.", "Our DFT code, r²SCAN single point with band energies, 2 runs (20 atoms, 48 k-points): 9 s (bands at 12 k-points) and 27 s (bands at 75 k-points) on 16 vCPUs (AMD EPYC).", "Our DFT code, r²SCAN single point with band energies (20 atoms, 32 k-points, bands at 4 k-points): 28 s on 4 vCPUs (Intel Xeon 6975P-C).", "Our DFT code, HSE06 single point with band energies (20 atoms, 24 k-points, bands at 5 k-points): 6.2 min on 32 vCPUs (AMD EPYC).", "Our DFT code, r²SCAN DFPT Γ-point phonons, permittivity and Born charges with their ground state (20 atoms, 48 k-points, 180-point k-mesh for the density and further k-points of its own for the field's response): 19 s on one H100 GPU.", "Our DFT code, r²SCAN DFPT Γ-point phonons with their ground state (20 atoms, 144 k-points): 6.0 min on 16 vCPUs (AMD EPYC).", "pydefect, finite-size charge corrections, 35 runs: 2 to 3 s each on 4 vCPUs, summing to 93 s.", "Its runs, timed or not, include those on the perfect crystal, and any on an element, but not those behind its hull of competing phases."]}}